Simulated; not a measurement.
{"formula": "C18H11ClN3O4Re", "space_group": "P-1", "property": "Bader charges", "method": {"name": "r²SCAN+rVV10, with Bader's analysis of the density", "program": "our DFT code", "known_error": "In our tests on over 100 crystals, our DFT code's and VASP's mean charges of an element differed by 0.01 e in the median, and by about 0.3 e at most, in perchlorates, where our DFT code's match a calculation with all the electrons."}, "notes": ["Sites are numbered by element in the order of the structure's list, and are given only where an element's atoms differ by 0.05 e or more.", "A Bader charge is not an oxidation state: in a salt it's usually smaller, and in an alloy it also counts how the atoms share the space.", "Our own script averages the atoms' charges, and gives any maximum of the density on a bond between two like atoms of a non-metal or metalloid to those atoms.", "The values leave out spin–orbit coupling.", "The remaining notes are on the crystal's structure and ground state.", "In a crystal of molecules, the gap in r²SCAN+rVV10 was typically 35 to 45% narrower than by G₀W₀ in our tests.", "With spin–orbit coupling a gap in r²SCAN+rVV10 is usually too narrow, so it needn't be nearer the real one than the gap without."], "caution": "The crystal's structure or ground state is in some doubt; see the notes after the results.", "structure": {"cell": {"a": 6.386, "b": 10.419, "c": 13.247, "alpha": 100.99, "beta": 92.71, "gamma": 100.1}, "sites": [["Re", "2i", 0.2154, 0.3766, 0.2418], ["C", "2i", 0.1446, 0.5485, 0.2633], ["C", "2i", 0.1457, 0.3682, 0.3806], ["C", "2i", 0.2442, 0.4592, 0.0275], ["C", "2i", 0.2471, 0.4416, 0.9216], ["C", "2i", 0.2492, 0.9063, 0.0967], ["C", "2i", 0.2562, 0.0034, 0.0368], ["C", "2i", 0.2637, 0.0918, 0.5203], ["C", "2i", 0.2644, 0.3175, 0.8654], ["C", "2i", 0.2688, 0.2387, 0.0242], ["C", "2i", 0.2728, 0.1351, 0.0848], ["C", "2i", 0.2761, 0.2154, 0.9174], ["C", "2i", 0.271, 0.9476, 0.2036], ["C", "2i", 0.2967, 0.0822, 0.2466], ["C", "2i", 0.3468, 0.1234, 0.3599], ["C", "2i", 0.4166, 0.7566, 0.4948], ["C", "2i", 0.4449, 0.1821, 0.5668], ["C", "2i", 0.467, 0.7856, 0.6006], ["C", "2i", 0.4986, 0.4611, 0.2908], ["O", "2i", 0.0961, 0.3639, 0.4625], ["O", "2i", 0.1128, 0.6564, 0.275], ["O", "2i", 0.2264, 0.7771, 0.055], ["O", "2i", 0.3306, 0.4841, 0.6773], ["N", "2i", 0.2156, 0.0609, 0.4182], ["N", "2i", 0.2548, 0.3603, 0.0785], ["N", "2i", 0.2882, 0.1755, 0.189], ["H", "2i", 0.1516, 0.0418, 0.566], ["H", "2i", 0.2059, 0.7636, 0.9786], ["H", "2i", 0.2332, 0.5547, 0.0741], ["H", "2i", 0.2364, 0.5244, 0.884], ["H", "2i", 0.2412, 0.9734, 0.9537], ["H", "2i", 0.2654, 0.3009, 0.7823], ["H", "2i", 0.2689, 0.8765, 0.2534], ["H", "2i", 0.2895, 0.118, 0.875], ["H", "2i", 0.2704, 0.6889, 0.4621], ["H", "2i", 0.3622, 0.7422, 0.6521], ["H", "2i", 0.4778, 0.2027, 0.6499], ["Cl", "2i", 0.159, 0.7458, 0.8236]], "relaxed_in": "r²SCAN+rVV10", "starting_structure": "a measured one from the Crystallography Open Database"}, "values": {"mean_charges_e": {"Re": 1.52, "C": 0.35, "O": -1.2, "N": -1.31, "H": 0.14, "Cl": -0.67}, "charges_of_unlike_sites_e": {"C1": 0.85, "C2": 0.9, "C3": 0.51, "C4": -0.01, "C5": 0.6, "C6": -0.01, "C7": 0.56, "C8": 0.0, "C9": 0.51, "C10": 0.52, "C11": 0.0, "C12": 0.01, "C13": 0.54, "C14": 0.57, "C15": -0.02, "C16": -0.03, "C17": -0.03, "C18": 0.86, "N1": -1.28, "N2": -1.34, "N3": -1.32, "H1": 0.1, "H2": 0.61, "H3": 0.11, "H4": 0.11, "H5": 0.1, "H6": 0.11, "H7": 0.12, "H8": 0.08, "H9": 0.09, "H10": 0.1, "H11": 0.04}, "mean_basin_volumes_Å3": {"Re": 13.8, "C": 10.1, "O": 18.6, "N": 13.5, "H": 5.7, "Cl": 29.9}}, "ground_state": {"method": "r²SCAN+rVV10", "program": "our DFT code", "energy_above_hull_meV_per_atom": 231, "magnetic_order": "none"}, "notes_on_the_results": {"notes": ["The basins leave out 5% of the cell, where the density is under 0.001 electrons per bohr³.", "The remaining notes are on the crystal's structure and ground state.", "The ground state's band edges weren't searched for again with spin–orbit coupling, so its gap with that may be too wide."]}, "run_times": {"this_property": ["Our DFT code, r²SCAN+rVV10 single point with Bader charges (76 atoms, 56 k-points): 33 s on 16 vCPUs (AMD EPYC)."]}}